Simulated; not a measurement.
{"film": "amorphous InGaZnO₄ (cooled at 3 K/ps)", "defect": "an oxygen vacancy", "method": "Plane-wave PAW DFT in VASP 6.6.1, with the potentials In_d, Ga_d_GW, Zn, O and H, at 450 eV, in a periodic amorphous cell of about 72 metal atoms, made self-consistent at the one k-point (¼, ¼, ¼). Each run begins with a rough one in PBEsol, which in a charged cell gives a BRMIX warning, as it starts from neutral atoms. Every run is a single point at a structure that r²SCAN relaxed in our DFT code, in a cell that a learned potential had quenched. A defect's structure is a minimum from a search about one site. It needn't be the lowest there, nor its charge the stable one. The cell has one defect for about 100 O, and a uniform background cancels any charge. Its O are matched to the perfect film's by the least movement, which also names any vacant site, and a distance from the defect is from the nearest of that site and its H. The O K edge is the absorption of X-rays by one O's 1s electron, in the dipole approximation, as the mean of three polarisations. The cell is made self-consistent, without spin, with a whole 1s electron or half of one taken from that O and from the cell, in the meta-GGA r²SCAN or LAK. With that density held, the empty levels are found at four special k-points. A line's energy is its level, plus the cost in total energy of the whole hole in the same functional, plus one constant for each method, which puts crystalline ZnO's highest peak at 537.6 eV, the median of seven published spectra, which span 1.1 eV. Lines are Gaussians, 1 eV wide at half height, and there are no vibrations or excitations of a second electron. Everything is for 528 to 548 eV. The edge is where the cross-section first reaches 0.25 Mb, the mean energy is weighted by it, and a peak is a maximum that stands out by 3% of the highest. An initial-state shift is the depth of r²SCAN's 1s level with no hole, less the mean in the perfect cell. For that, the levels of the half of the atoms that lie furthest from the defect are aligned with the perfect cell's. The O is the hydroxyl's, or at a vacancy the one within 4 Å whose level the vacancy changes most, up or down. It's compared with the O at the same site of the perfect film. A film's spectrum would be the mean over all its O. In, Ga and Zn count as bonded to O within 2.65, 2.35 and 2.5 Å, and to H within 2.45, 2.2 and 2.25, and H to O within 1.3.", "film's_making": "The film is modelled by 8 cubic, periodic and stoichiometric cells of 168 atoms, with no surface and no hydrogen of their own. A learned potential cooled each from a melt, at 3 K/ps from 1,900 to 700 K, at no pressure. r²SCAN relaxed the cells to zero pressure, though a cube keeps a shear stress of about 1 GPa, and aged them: it put a vacancy (neutral, and +2) or a proton at each O, or a hydride beside each metal atom, relaxed, undid that and relaxed again, and kept any form that was over 0.04 eV lower with no O–O or metal–metal bond. A wider search can still find lower ones. A sputtered or ALD film isn't made so, and its structure may differ.", "known_errors": "At three sites in r²SCAN with a whole hole, a 3×3×3 mesh in place of the four k-points changed the cross-section by 1% on average, and moved the edge and peaks by at most 0.1 eV, though a faint peak can come or go. No larger cell was tried, and no second code has repeated a spectrum.", "lab_check": "Six measured peaks of crystalline β-Ga₂O₃, In₂O₃ and Mg(OH)₂ were compared with our nearest ones. On the scale that we had fixed beforehand, from the highest peaks of ZnO and MgO, r²SCAN's with a whole hole were 1.0 eV off on average, or 30% of the peaks' spacing, which misses our bar of 15%. That matched different peaks of MgO, so after seeing the spectra we set the scale here on ZnO alone. On it the miss is 0.5 eV (15%) with a whole hole in either functional, which is no fresh test. Half a hole does as well on the oxides, but gives no separate first peak in the hydroxide. The heights weren't checked, and we found no measured spectrum of a film like these or of a defect.", "series": "O K edges: oxygen vacancies in amorphous InGaZnO₄ (cooled at 3 K/ps)", "cell": {"name": "cell 7, site 105", "atoms_with_no_defect": "In24 Ga24 Zn24 O96", "side_Å": 12.9, "film's_density_g/cm³": 5.88}, "charge": "0", "metals_about_the_vacant_site_in_the_perfect_film": "In2Ga", "atoms_within_4_Å_of_the_defect_or_described_below,_by_their_numbers_in_this_cell,_xyz_in_Å": "the vacant site: 0.00 0.00 0.00; Ga 32: -1.45 -0.39 0.31; In 11: 0.23 1.59 0.71; In 9: 2.07 -0.48 -1.15; O 73: 1.10 1.39 -1.77; O 95: 2.36 0.89 0.53; O 129: -1.68 -1.94 -0.66; O 151: -1.97 -0.57 2.09; O 133: 0.96 -1.81 -2.26; O 143: 0.63 1.02 2.85; O 118: -3.04 0.46 -0.44; Zn 67: 2.17 -0.15 2.29; Zn 70: -0.95 -1.85 -2.46; O 137: 1.81 -1.98 1.95; O 138: -1.55 2.73 1.18; O 87: -1.27 0.10 -3.18; Ga 38: -0.19 1.66 -3.01; O 164: 1.10 3.59 0.14; Ga 40: -3.08 2.20 0.40; In 7: 2.73 2.55 -1.05; Ga 41: -1.78 -3.50 0.30; Zn 53: -3.07 0.37 -2.45", "O": "atom 73", "is": "the most changed O within 4 Å", "neighbours_(and_how_many_O_each_metal_has)": "Ga at 1.81 Å (4 O), In at 2.13 Å (6 O), In at 2.20 Å (5 O), In at 2.63 Å (5 O)", "from_the_defect_Å": 2.5, "in_the_perfect_film": "Ga at 1.79 Å (4 O), In at 2.08 Å (6 O), In at 2.19 Å (6 O)", "moved_from_there_Å": 0.24, "initial-state_shift_in_r²SCAN_eV": 0.29, "of_which_the_change_from_the_perfect_film_eV": 0.39, "absorption_in_the_perfect_film": {"cross-section_in_Mb_at_every_0.5_eV_from_528_eV": {"r²SCAN, whole hole": "0.00 0.00 0.00 0.00 0.00 0.01 0.03 0.09 0.25 0.58 0.89 0.93 0.79 0.72 0.76 0.83 0.80 0.68 0.63 0.64 0.65 0.63 0.61 0.62 0.62 0.61 0.60 0.55 0.47 0.40 0.37 0.36 0.32 0.31 0.34 0.38 0.40 0.43 0.45 0.43 0.41", "r²SCAN, half a hole": "0.00 0.00 0.00 0.00 0.01 0.03 0.06 0.14 0.29 0.52 0.75 0.87 0.80 0.76 0.83 0.89 0.85 0.79 0.78 0.81 0.80 0.73 0.74 0.78 0.77 0.78 0.76 0.71 0.60 0.53 0.50 0.42 0.37 0.38 0.41 0.44 0.46 0.49 0.48 0.48 0.49", "LAK, whole hole": "0.00 0.00 0.00 0.00 0.00 0.01 0.04 0.10 0.28 0.61 0.89 0.90 0.79 0.75 0.77 0.81 0.76 0.65 0.60 0.60 0.59 0.59 0.58 0.60 0.59 0.57 0.58 0.53 0.45 0.39 0.37 0.37 0.33 0.31 0.34 0.37 0.40 0.43 0.45 0.41 0.39"}, "peaks_in_eV_(and_Mb)": {"r²SCAN, whole hole": "533.3 (0.95), 535.6 (0.84), 547.0 (0.45)", "r²SCAN, half a hole": "533.5 (0.87), 535.5 (0.89), 537.6 (0.81), 539.6 (0.78)", "LAK, whole hole": "533.2 (0.93), 535.5 (0.81), 546.9 (0.45)"}, "edge_eV": {"r²SCAN, whole hole": 532.0, "r²SCAN, half a hole": 531.89, "LAK, whole hole": 531.95}, "mean_energy_eV": {"r²SCAN, whole hole": 538.79, "r²SCAN, half a hole": 539.04, "LAK, whole hole": 538.74}}, "absorption_with_the_defect": {"cross-section_in_Mb_at_every_0.5_eV_from_528_eV": {"r²SCAN, whole hole": "0.00 0.00 0.00 0.00 0.00 0.00 0.03 0.12 0.35 0.67 0.85 0.90 0.81 0.78 0.81 0.80 0.75 0.66 0.58 0.58 0.60 0.62 0.64 0.61 0.61 0.63 0.62 0.58 0.51 0.43 0.40 0.38 0.35 0.32 0.33 0.34 0.36 0.38 0.39 0.38 0.37", "r²SCAN, half a hole": "0.00 0.00 0.00 0.00 0.01 0.03 0.07 0.20 0.44 0.61 0.76 0.91 0.87 0.82 0.87 0.88 0.83 0.75 0.72 0.74 0.74 0.75 0.73 0.72 0.76 0.79 0.79 0.73 0.63 0.57 0.53 0.46 0.41 0.41 0.41 0.41 0.42 0.44 0.42 0.42 0.42", "LAK, whole hole": "0.00 0.00 0.00 0.00 0.00 0.01 0.04 0.14 0.39 0.68 0.83 0.88 0.81 0.79 0.79 0.77 0.72 0.63 0.57 0.57 0.55 0.57 0.59 0.57 0.58 0.60 0.60 0.57 0.50 0.42 0.40 0.39 0.35 0.32 0.32 0.33 0.35 0.38 0.39 0.37 0.36"}, "peaks_in_eV_(and_Mb)": {"r²SCAN, whole hole": "533.4 (0.90), 535.1 (0.81), 538.9 (0.64)", "r²SCAN, half a hole": "533.6 (0.92), 535.3 (0.89), 538.5 (0.75), 540.7 (0.80)", "LAK, whole hole": "533.4 (0.88), 540.7 (0.61), 547.0 (0.39)"}, "edge_eV": {"r²SCAN, whole hole": 531.83, "r²SCAN, half a hole": 531.62, "LAK, whole hole": 531.76}, "mean_energy_eV": {"r²SCAN, whole hole": 538.66, "r²SCAN, half a hole": 538.85, "LAK, whole hole": 538.62}}, "change_from_the_perfect_film_eV": {"edge": {"r²SCAN, whole hole": -0.17, "r²SCAN, half a hole": -0.27, "LAK, whole hole": -0.19}, "mean energy": {"r²SCAN, whole hole": -0.13, "r²SCAN, half a hole": -0.19, "LAK, whole hole": -0.12}}, "run_times": ["r²SCAN ground state, with core levels and field gradients, in VASP, 2 runs (167 to 168 atoms): 774 to 1,044 s each on 16 vCPUs (AMD EPYC, Intel Xeon).", "r²SCAN single point with a core hole, and its absorption at that density, in VASP, 2 runs (167 to 168 atoms): 1,581 to 2,154 s each on 16 vCPUs (AMD EPYC, Intel Xeon).", "r²SCAN single point with half a core hole, and its absorption at that density, in VASP, 2 runs (167 to 168 atoms): 2,114 to 2,228 s each on 16 vCPUs (AMD EPYC, Intel Xeon).", "LAK single point with a core hole, and its absorption at that density, in VASP, 2 runs (167 to 168 atoms): 2,587 to 3,090 s each on 16 vCPUs (AMD EPYC).", "LAK ground state, with core levels and field gradients, in VASP, 2 runs (167 to 168 atoms): 881 to 1,050 s each on 16 vCPUs (Intel Xeon)."]}